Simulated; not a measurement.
{"formula": "V2O3(SeO3)2", "space_group": "P2_1/c", "property": "spin–orbit splittings at the band edges", "method": {"name": "r²SCAN with spin–orbit coupling", "program": "dft", "known_error": "In our tests on 11 semiconductors with no atom heavier than tellurium, r²SCAN's split-off energies were typically 5% under the measured ones (in Carrier and Wei, arXiv:cond-mat/0403409), while its gaps are usually too narrow, and its spin splittings have had only one test against measurement (Sakano et al., arXiv:1205.3005)."}, "notes": ["The bands, and so the gap, were made self-consistent with spin–orbit coupling, with no atom moved.", "The crystal has an inversion, which with time reversal keeps every level twofold, so no band's spins are split.", "The remaining notes are on the crystal's structure and ground state.", "In our tests on thirteen oxides of pentavalent V, the gap in r²SCAN was from 13% narrower than the measured one to 30% wider, and more often wider."], "caution": "The crystal's structure or ground state is in some doubt; see the notes after the results.", "structure": {"cell": {"a": 7.046, "b": 7.008, "c": 13.91, "beta": 101.2}, "sites": [["V", "4e", 0.0385, 0.1688, 0.4253], ["V", "4e", 0.388, 0.1286, 0.6313], ["Se", "4e", 0.0435, 0.72, 0.3581], ["Se", "4e", 0.4016, 0.6787, 0.6266], ["O", "4e", 0.0643, 0.537, 0.8412], ["O", "4e", 0.0918, 0.6967, 0.4829], ["O", "4e", 0.1708, 0.1707, 0.8932], ["O", "4e", 0.1864, 0.0618, 0.5305], ["O", "4e", 0.2023, 0.7355, 0.1656], ["O", "4e", 0.2025, 0.1924, 0.1654], ["O", "4e", 0.4672, 0.0974, 0.766], ["O", "4e", 0.4717, 0.7281, 0.4073], ["O", "4e", 0.4924, 0.1029, 0.3867]], "relaxed_in": "r²SCAN+rVV10", "starting_structure": "a calculated one from the Materials Project"}, "values": {"r²SCAN_gap_without_the_coupling_eV": 2.23, "r²SCAN_gap_with_the_coupling_eV": 2.23, "valence_top_at": "Γ", "conduction_bottom_at": "Γ", "valence_spin_splitting_meV": 0, "valence_spin_splitting_coefficient_α_eV_Å": 0, "conduction_spin_splitting_meV": 0, "conduction_spin_splitting_coefficient_α_eV_Å": 0}, "ground_state": {"method": "r²SCAN+rVV10", "program": "dft", "energy_above_hull_meV_per_atom": 0, "magnetic_order": "none"}, "notes_on_the_results": {"notes": ["Without the coupling, neither edge is a threefold level that lies clear of the other bands, so no split-off energy is given.", "The remaining notes are on the crystal's structure and ground state.", "Learned potentials relaxed some other structures of this formula and put them higher, and DFT didn't calculate them, so one may still be lower."]}, "run_times": {"this_property": ["r²SCAN single point, 2 runs (52 atoms): 10 s (18 k-points) and 24 s (72 k-points) on 16 vCPUs (AMD EPYC).", "r²SCAN single point with band energies, 2 runs (52 atoms, 18 k-points): 13 s (bands at 5 k-points) and 37 s (bands at 66 k-points) on 16 vCPUs (AMD EPYC).", "r²SCAN+SOC single point with band energies (52 atoms, 18 k-points, with a search for the band edges over many further k-points): 58 s on 16 vCPUs (AMD EPYC).", "Together these used 38 vCPU-minutes."]}}